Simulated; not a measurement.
{"formula": "CuHg2InS4", "space_group": "Pmn2_1", "property": "point defect", "of": {"defect": "Sn on In's site"}, "method": {"name": "HSE06 supercell at one k-point, with the atoms held where r²SCAN left them after a search in PBEsol, and corrected for its size", "program": "VASP 6.6.1, with our DFT code for the band gap and the permittivities, and pydefect 0.10.1 for the correction", "known_error": "Twenty donors' levels were 0.13 eV from measured ones on average, but the eight deeper than 0.1 eV were 0.3 off and the worst 1.2; those tests had no host whose gap r²SCAN closes."}, "notes": ["Charges from +1 to −1 were calculated, in a supercell of 48 atoms whose images lie 9.7 Å apart. There, at one mean-value k-point, away from Γ, VASP relaxed eleven defect structures with PBEsol, and then, with r²SCAN, the best at each charge that the defect held. A relaxation stops, often at its first step in the second functional, once it is predicted to gain under 4 meV more in the first or 8 meV in the second, and that gain is counted. One that runs out of steps may have up to 50 meV left. The size correction (after Kumagai and Oba) uses a static permittivity of 15.2 to 17.7 by axis, from our DFT code's perturbation theory with r²SCAN. That functional gives this crystal next to no gap, so the permittivity is a rough one, from a coarse k-mesh that avoids the points of high symmetry.", "A shallow level's depth isn't the hybrid's own, since the model takes its mass and permittivity from the study in r²SCAN.", "The remaining notes are on the crystal's structure and ground state.", "r²SCAN puts Cu's and Ag's filled d levels too high, so such a compound's gap is typically 0.6 to 1.1 eV too narrow, and can close."], "caution": "Some of these results are doubtful; see the notes after them.", "values": {"host_band_gap_eV": 0.72, "stable_charges": [1, 0], "transition_levels": [{"charges": "+1/0", "above_valence_band_eV": 0.72, "below_conduction_band_eV": 0.0, "kind": "shallow donor"}]}, "structure": {"cell": {"a": 8.022, "b": 7.059, "c": 6.648}, "sites": [["Cu", "2a", 0, 0.1621, 0], ["Hg", "4b", 0.2488, 0.3318, 0.4942], ["In", "2a", 0, 0.8377, 0.4979], ["S", "2a", 0, 0.1577, 0.6538], ["S", "2a", 0, 0.8601, 0.1239], ["S", "4b", 0.2359, 0.3202, 0.1069]], "relaxed_in": "r²SCAN", "starting_structure": "a calculated one from the Alexandria database"}, "ground_state": {"method": "r²SCAN", "program": "our DFT code", "energy_above_hull_meV_per_atom": 15, "magnetic_order": "none"}, "notes_on_the_results": {"notes": ["VASP then ran HSE06 on two of the defect's structures and on the perfect cell, with the atoms held. Those are the states that were stable in r²SCAN or might become so, and the hybrid hasn't tested any other charge. The valence-band top is the perfect cell's highest level, moved by r²SCAN's step from its k-point to the true top, and the gap of 0.7 eV is HSE06's by our DFT code. Spin–orbit coupling is left out, and may narrow that gap by up to a few tenths of an eV.", "As the Fermi level rises through the gap, the defect's charge goes from +1 to 0. (+1/0) is shallow: no deeper state of its electron was found, and a hydrogen-like model with a calculated band mass of 0.071 free-electron masses binds it by under 0.01 eV. No negative state was found to be stable in the gap.", "Counting from the valence-band top, the study from r²SCAN's energies, in the same gap, has (+1/0) shallow, under 0.01 eV from the conduction-band bottom by a hydrogen-like model.", "At a charge of +1, it has 4 S at 2.45 Å, where In had 4 S at 2.49 Å.", "With so narrow a gap in r²SCAN the bands are far from parabolic, so the band mass is rough, and so is a shallow level's depth. Only the nearest neighbours are listed, so longer bonds may be left out.", "In r²SCAN the crystal's bands meet or nearly do, so its step to the valence-band top is rough."]}, "run_times": {"this_property": ["Our DFT code, r²SCAN single point (16 atoms, 36 k-points): 11 s on 4 vCPUs (AMD EPYC 9R45).", "Our DFT code, HSE06 single point, 2 runs (16 atoms, 54 k-points): 1.8 to 2.6 min each on 16 vCPUs (AMD EPYC).", "Our DFT code, HSE06 single point with band energies (16 atoms, 54 k-points, bands at 4 k-points): 7.6 min on 16 vCPUs (AMD EPYC).", "Our DFT code, r²SCAN single point with band energies (16 atoms, 54 k-points, bands at 4 k-points): 28 s on 4 vCPUs (Intel Xeon 6975P-C).", "Our DFT code, r²SCAN DFPT permittivity and Born charges with their ground state (16 atoms, 36 k-points): 22 min on 4 vCPUs (AMD EPYC 9R45).", "Our DFT code, r²SCAN DFPT Γ-point phonons with their ground state (16 atoms, 36 k-points): 38 min on 16 vCPUs (AMD EPYC).", "pydefect, finite-size charge corrections, 11 runs: 2 to 3 s each on 4 vCPUs, summing to 27 s.", "Its runs, timed or not, include those on the perfect crystal, and the semilocal search for the defect's structures."]}}